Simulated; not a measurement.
{"formula": "Rb3KBr4", "space_group": "Pm-3m", "property": "refractive index and optical absorption", "method": {"name": "r²SCAN+rVV10 by independent particles, moved to HSE06's gap, without excitons, local fields, phonons or spin–orbit coupling", "program": "dft", "known_error": "In our tests on 54 crystals with direct gaps over 1.2 eV, it missed the refractive index measured below the gap by 3% on average, while Abbe numbers were about a quarter too high, and absorption near the edge was often only half the measured."}, "notes": ["The onsets rest on HSE06's gap, which is too narrow in such halides, and leave out excitons, which lower a real edge and so take back part of that error. In our tests on five, that gap lay from 1.5 eV under the measured edge of absorption to 0.3 above it.", "The remaining notes are on the crystal's structure and ground state.", "The gap of a halide in r²SCAN+rVV10 is typically 25 to 35% too narrow, by our tests."], "caution": "Some of these results are doubtful; see the notes after them.", "values": {"refractive_index_at_long_wavelengths": 1.6, "electronic_permittivity": 2.57, "refractive_index_at_589_nm": 1.62, "abbe_number": 38, "onset_of_direct_absorption_at_1_per_μm_eV": 5.55, "onset_above_band_gap_eV": 0.01, "onset_of_direct_absorption_at_10_per_μm_eV": 6.32, "direct_absorption_at_589_nm_per_μm": 0, "efficiency_of_an_ideal_solar_cell_0.5_μm_thick_by_direct_absorption_percent": 0.0}, "structure": {"cell": {"a": 6.781}, "sites": [["Rb", "3c", 0, 0.5, 0.5], ["K", "1a", 0, 0, 0], ["Br", "1b", 0.5, 0.5, 0.5], ["Br", "3d", 0.5, 0, 0]], "relaxed_in": "r²SCAN+rVV10", "starting_structure": "a calculated one from the Open Quantum Materials Database"}, "ground_state": {"method": "r²SCAN+rVV10", "program": "dft", "energy_above_hull_meV_per_atom": 9, "magnetic_order": "none"}, "notes_on_the_results": {"notes": ["Every transition is moved up by 0.66 eV, which makes the least direct gap 5.54 eV, as in HSE06. That is also its band gap.", "The transition across r²SCAN+rVV10's least direct gap, at Γ, is allowed: its Kane energy 2|p|²/m is 6.83 eV, as a mean over polarisations. That is summed over the 3 transitions within about 0.03 eV of the lowest.", "Up to 13 eV, the mean ε₂, smoothed by 0.1 eV, has peaks of 4.3 at 8.2 eV and 4.5 at 10.6 eV.", "Spin–orbit coupling, which is left out, narrows the least direct gap by 0.18 eV, and may move the onsets by as much.", "The remaining notes are on the crystal's structure and ground state.", "The crystal's relaxation began in space group Pm with 8 atoms in the primitive cell, and ended within 0.03 Å of the higher symmetry of space group Pm-3m."]}, "run_times": {"this_property": ["HSE06 single point with band energies (8 atoms, 3×3×3 k-mesh, bands at 7 k-points): 14 s on 16 vCPUs (Intel Xeon).", "r²SCAN+rVV10 single point with independent-particle optics (8 atoms, 48 k-points, 85 bands, k·p interpolation between the k-points): 61 s on 4 vCPUs (Intel Xeon).", "r²SCAN+rVV10 single point with independent-particle optics (8 atoms, 48 k-points, 1 k-point for the optics, 28 empty bands): 49 s on 4 vCPUs (Intel Xeon).", "Together these used 11 vCPU-minutes."]}}